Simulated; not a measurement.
{"formula": "Y4AgZn3", "space_group": "R-3m", "property": "Bader charges", "method": {"name": "r²SCAN, with Bader's analysis of the density", "program": "our DFT code", "known_error": "In our tests on over 100 crystals, our DFT code's and VASP's mean charges of an element differed by 0.01 e in the median, and by about 0.3 e at most, in perchlorates, where our DFT code's match a calculation with all the electrons."}, "notes": ["A Bader charge is not an oxidation state: in a salt it's usually smaller, and in an alloy it also counts how the atoms share the space.", "Our own script averages the atoms' charges, and gives any maximum of the density on a bond between two like atoms of a non-metal or metalloid to those atoms.", "Electrons between the atoms, as in an electride, count as an atom's unless the density has a maximum there."], "values": {"mean_charges_e": {"Y": 1.52, "Ag": -1.64, "Zn": -1.47}, "mean_basin_volumes_Å3": {"Y": 17.5, "Ag": 30.6, "Zn": 27.7}}, "structure": {"cell": {"a": 5.064, "c": 24.792}, "sites": [["Y", "6c", 0, 0, 0.1265], ["Y", "6c", 0, 0, 0.3765], ["Ag", "3a", 0, 0, 0], ["Zn", "3b", 0, 0, 0.5], ["Zn", "6c", 0, 0, 0.2493]], "relaxed_in": "r²SCAN", "starting_structure": "a calculated one from the Alexandria database"}, "ground_state": {"method": "r²SCAN", "program": "our DFT code", "energy_above_hull_meV_per_atom": 4, "magnetic_order": "none"}, "run_times": {"this_property": ["Our DFT code, r²SCAN single point with Bader charges (8 atoms, 500 k-points): 20 s on 4 vCPUs (AMD EPYC)."]}}